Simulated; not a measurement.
{"formula": "In3BiTe", "space_group": "P2_1/m", "property": "relaxed structure and formation energy", "method": {"name": "r²SCAN+rVV10", "program": "dft", "known_error": "On compounds with a large volume per atom in our tests, it missed measured formation enthalpies by 0.06 eV per atom and volumes by 1.7% on average. Its competing phases and elements may have used any of our builds. Put on one zero, their energies agreed within 0.13 meV per atom in nine of ten, but about one magnetic run in fifty ended in another state."}, "notes": ["The values with spin–orbit coupling rest on a further run, with no atom moved. All the others leave it out.", "The hull is built from a list of measured and predicted phases of these elements, in the same method. Most of those were relaxed by a learned potential and then loosely by DFT, which in a few left the potential's cell as it was.", "Without spin–orbit coupling, which lowers free atoms of Tl, Pb, Bi and Po, the cohesive energy is too high.", "A label such as In1 counts that element's sites, in the structure's order.", "The formation energy is relative to fcc In, rhombohedral Bi and trigonal Te.", "Our list of phases has no other structure of this formula, so none was compared."], "caution": "Some of these results are doubtful; see the notes after them.", "structure": {"cell": {"a": 7.322, "b": 4.682, "c": 9.878, "beta": 109.85}, "sites": [["In", "2e", 0.0026, 0.25, 0.3947], ["In", "2e", 0.6281, 0.25, 0.6151], ["In", "2e", 0.7003, 0.25, 0.9808], ["Bi", "2e", 0.5499, 0.25, 0.29], ["Te", "2e", 0.0253, 0.25, 0.8273]], "relaxed_in": "r²SCAN+rVV10", "before_relaxation": {"source": "a calculated one from the Alexandria database", "space_group": "P2_1/m", "cell": {"a": 7.397, "b": 4.806, "c": 9.975, "beta": 110.55}, "sites": [["In", "2e", 0.0314, 0.25, 0.3991], ["In", "2e", 0.6198, 0.25, 0.6191], ["In", "2e", 0.7025, 0.25, 0.98], ["Bi", "2e", 0.5653, 0.25, 0.2945], ["Te", "2e", 0.0268, 0.25, 0.8263]]}}, "values": {"formation_energy_eV_per_atom": -0.111, "energy_above_hull_meV_per_atom": 81, "cohesive_energy_eV_per_atom": 2.71, "band_gap_eV": 0.0, "states_at_fermi_level_per_eV_per_atom": null, "unenhanced_sommerfeld_coefficient_mJ_per_K2_per_mol_of_atoms": null, "density_g_per_cm3": 7.1, "volume_Å3_per_atom": 31.85, "magnetic_order": "none", "formation_energy_with_spin_orbit_eV_per_atom": -0.106, "band_gap_with_spin_orbit_eV": 0.0, "states_at_fermi_level_with_spin_orbit_per_eV_per_atom": null, "dimensions_of_bonding": 3, "is_polar": false, "nearest_neighbours_Å": {"In–Te": 2.95, "In–Bi": 2.98}, "neighbours": {"In1": "1 Bi at 3.12 Å, 4 In (2 at 3.14 and 2 at 3.60 Å) and 2 Te at 3.17 Å", "In2": "1 Te at 2.95 Å, 3 Bi (2 at 2.98 and 1 at 3.06 Å) and 5 In (2 at 3.36, 1 at 3.47 and 2 at 3.60 Å)", "In3": "3 Te (1 at 3.23 and 2 at 3.24 Å), 1 In at 3.47 Å and 3 Bi (2 at 3.56 and 1 at 3.58 Å)", "Bi": "7 In (4 at 2.98 to 3.12 and 3 at 3.56 to 3.58 Å)", "Te": "6 In at 2.95 to 3.24 Å [distorted TeIn₆ trigonal prism]"}, "lowest_mixture_of_other_formulas": [{"formula": "In4Te3", "space_group": "Pnnm", "share_of_atoms": 0.467, "formation_energy_eV_per_atom": -0.377, "structure_is_from": "the Materials Project"}, {"formula": "InBi", "space_group": "F-43m", "share_of_atoms": 0.4, "formation_energy_eV_per_atom": -0.04, "structure_is_from": "the Materials Project"}, {"formula": "In", "share_of_atoms": 0.133}], "energy_above_that_mixture_meV_per_atom": 81}, "notes_on_the_results": {"notes": ["DFT reaches this structure both by itself and after a learned potential has taken the relaxation's first steps. No distortion of lower symmetry was looked for, except any that an order of spins or orbitals brings, so the crystal may be unstable against one.", "Through its 2 Te, In1 shares an edge with 1 In, and corners with 8 In (In–Te–In 72 to 145°). Through its 1 Te, In2 shares corners with 5 In (In–Te–In 68 to 133°). Through its 3 Te, In3 shares edges with 3 In, and corners with 9 In (In–Te–In 68 to 145°). That count leaves out Bi.", "The InBi in the mixture lies 13 meV per atom below a measured form, which is in space group P4/nmm (COD 9008957).", "No moments survive from a start with parallel spins.", "It has no gap, as the valence and conduction bands overlap, by at least 0.15 eV.", "With spin–orbit coupling it has no gap, as the valence and conduction bands overlap by at least 0.02 eV. Without it there is none, as they overlap by at least 0.15 eV. The two overlaps come from different k-points, so a change in them needn't all be the coupling's.", "Its bands, in r²SCAN+rVV10, touch or overlap only slightly, and that functional can close a real gap.", "No value is given for the states at the Fermi level or the Sommerfeld coefficient, since the k-mesh may be too coarse for them."]}, "run_times": {"relaxation_and_ground_state": ["The learned potential PET-MAD, first guess at the structure, which DFT may not use (10 atoms): 13 s on 4 vCPUs (Intel Xeon).", "r²SCAN+rVV10 single point, 5 runs (10 atoms): from 5 s (36 k-points, light settings) to 26 s (36 k-points, spin-polarised) on 4 vCPUs, summing to 75 s.", "r²SCAN+rVV10 relaxation (10 atoms, 120 k-points, 12 steps): 6 s on one H100 GPU.", "r²SCAN+rVV10 relaxation, 2 runs (10 atoms): 38 s (60 k-points, 7 steps) and 38 s (50 k-points, 5 steps) on 4 vCPUs (Intel Xeon).", "r²SCAN+rVV10 single point with band energies, 4 runs (10 atoms, 80 k-points): from 11 s (bands at 12 k-points) to 47 s (bands at 128 k-points) on 4 vCPUs, summing to 2.0 min.", "r²SCAN+rVV10 single point with density of states (10 atoms, 60 k-points, 480-point k-mesh for the density of states): 46 s on 4 vCPUs (Intel Xeon 6975P-C).", "r²SCAN+rVV10+SOC single point with density of states (10 atoms, 60 k-points, 480-point k-mesh for the density of states): 2.5 min on 16 vCPUs (AMD EPYC).", "r²SCAN+rVV10+SOC single point with band energies (10 atoms, 60 k-points, bands at 13 k-points): 38 s on 4 vCPUs (AMD EPYC 9R45).", "Together these used 64 vCPU-minutes and 6 s of an H100."]}}